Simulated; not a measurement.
{"formula": "RuIn3", "space_group": "P4_2/mnm", "property": "sound speeds, the Debye temperature, and rough estimates of the thermal conductivity", "method": {"name": "Christoffel's equation for sound, starting from the crystal as relaxed in BLYP", "program": "dft", "run_in": "BLYP", "by_quantity": ["Debye temperature, longitudinal speed of sound, transverse speed of sound: BLYP, from the elastic constants"], "in_general": "The elastic constants, from strained cells in the ground state's own method, give the speeds and the Debye temperature. Cahill's model gives the conductivity of a glass, and Slack's formula a rough one for the crystal, with no scattering calculated and the anharmonicity guessed from Poisson's ratio. In our test on 51 measured crystals, with r²SCAN's elastic constants, Slack's was typically off by a factor of 2.6, either way. The ground state's own program gives the stresses. Our own scripts fit the elastic constants to them, and apply the published formulas."}, "structure": {"cell": {"a": 7.217, "c": 7.576}, "sites": [["Ru", "4f", 0.1584, 0.1584, 0], ["In", "4c", 0, 0.5, 0], ["In", "8j", 0.3452, 0.3452, 0.2643]], "relaxed_in": "BLYP", "starting_structure": "a calculated one from the Materials Project"}, "values": {"longitudinal_sound_speed_of_a_polycrystal_in_km/s": 3.95, "shear_sound_speed_of_a_polycrystal_in_km/s": 2.26, "Debye_mean_of_the_sound_speeds_in_km/s": 2.5, "highest_sound_speed_in_any_direction_in_km/s": 4.16, "lowest_sound_speed_in_any_direction_in_km/s": 1.9, "acoustic_impedance_of_a_polycrystal_in_MRayl": 29.6, "Debye_temperature_from_the_elastic_constants_in_K": 255, "least_lattice_thermal_conductivity_at_300_K_by_Cahill's_model_in_W/(m_K)": 0.53, "lattice_thermal_conductivity_at_300_K_by_Slack's_formula_in_W/(m_K)": 3.9}, "notes_on_the_results": {"notes": ["Sound, from the elastic constants by the DFT code's BLYP: in a polycrystal 3.95 km/s lengthwise and 2.26 in shear, from a bulk modulus of 65.7 GPa, a shear modulus of 38.3 GPa and a density of 7.50 g/cm³. Its acoustic impedance is 29.6 MRayl.", "The three waves' speeds in km/s are 3.87, 2.50 and 2.49 along a; 3.46, 2.49 and 2.49 along c. Over all directions they range from 1.90 to 4.16.", "Debye temperature: 255 K, from a mean speed of 2.50 km/s, which is over the single crystal's directions and weights the slowest waves most.", "Cahill's model gives 0.53 W/(m K) at 300 K for the conductivity that its lattice would have as a glass, which is roughly the least that it could have.", "Slack's formula gives 3.9 W/(m K) at 300 K, for 16 atoms in the primitive cell and a Grüneisen parameter of 1.53, which is only guessed from Poisson's ratio, 0.26. No scattering of phonons was calculated."]}, "run_times": {"this_calculation": ["BLYP relaxation in a fixed cell for the elastic constants, 4 runs (16 atoms, 900 k-points): from 65 s (3 steps) to 3.9 min (4 steps) on 16 vCPUs, summing to 9.8 min."]}}